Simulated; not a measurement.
{"formula": "ScZrAu2", "space_group": "P4/mmm", "property": "Bader charges", "method": {"name": "r²SCAN, with Bader's analysis of the density", "program": "our DFT code", "known_error": "In our tests on over 100 crystals, our DFT code's and VASP's mean charges of an element differed by 0.01 e in the median, and by about 0.3 e at most, in perchlorates, where our DFT code's match a calculation with all the electrons."}, "notes": ["A Bader charge is not an oxidation state: in a salt it's usually smaller, and in an alloy it also counts how the atoms share the space.", "Our own script averages the atoms' charges, and gives any maximum of the density on a bond between two like atoms of a non-metal or metalloid to those atoms.", "Electrons between the atoms, as in an electride, count as an atom's unless the density has a maximum there.", "The values leave out spin–orbit coupling."], "caution": "The crystal's structure or ground state is in some doubt; see the notes after the results.", "structure": {"cell": {"a": 4.863, "c": 3.334}, "sites": [["Sc", "1a", 0, 0, 0], ["Zr", "1c", 0.5, 0.5, 0], ["Au", "2e", 0, 0.5, 0.5]], "relaxed_in": "r²SCAN", "starting_structure": "a calculated one from the Alexandria database"}, "values": {"mean_charges_e": {"Sc": 1.65, "Zr": 1.62, "Au": -1.63}, "mean_basin_volumes_Å3": {"Sc": 11.1, "Zr": 14.6, "Au": 26.6}}, "ground_state": {"method": "r²SCAN", "program": "our DFT code", "energy_above_hull_meV_per_atom": 68, "magnetic_order": "antiferromagnetic"}, "notes_on_the_results": {"notes": ["The remaining notes are on the crystal's structure and ground state.", "Another structure of this formula, one built by analogy with a form of ScZrSi₂, in space group Amm2, lies 56 meV per atom below the crystal.", "DFT often gives a metal weak moments that the real one lacks, so this one's may not be real."]}, "run_times": {"this_property": ["Our DFT code, r²SCAN single point with Bader charges (8 atoms, 1,300 k-points, spin-polarised): 53 s on 16 vCPUs (Intel Xeon)."]}}